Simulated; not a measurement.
{"formula": "V4SnC2Sb", "space_group": "P-6m2", "property": "electric field gradients and quadrupole couplings", "method": {"name": "r²SCAN", "program": "dft", "known_error": "In our tests on 74 crystals, none a known magnet or with a U, 83 quadrupole couplings lay typically 10% from the measured ones, but small ones can be far off, and in four salts with nearly degenerate d orbitals Fe's Mössbauer splittings were mostly 1.6 to 3 times too large."}, "notes": ["The gradients are for atoms at rest. Vzz is the tensor's principal value of largest size. A coupling is the size of eQVzz/h, for the isotope's tabulated quadrupole moment Q (Stone, IAEA, INDC(NDS)-0833, 2021). A site's number counts its element's sites in the structure's order.", "Spin–orbit coupling is left out, which can move the gradients at and beside Sn and Sb. In our tests it moved some heavy elements' by next to nothing, and Bi's in Bi₂Se₃ by over half.", "The gradients are those of the magnetic state, whose order, uneven filling of the orbitals or slight distortion can give a site a gradient or an asymmetry that the structure's symmetry forbids. Where it makes a site's atoms differ, the largest is given. An NQR line leaves out the hyperfine field of that order, which would split it.", "The remaining notes are on the crystal's structure and ground state.", "r²SCAN puts grey tin, the reference for Sn, about 0.1 eV per atom too far below white tin, the metal (against the real difference in Mehl et al., arXiv:2010.07168). So a metal's formation energy can be about 0.1 eV too high for each Sn atom, as our fit to measured intermetallics also finds, with a wide scatter. That changes its energy above the hull only where elemental Sn is a competing phase.", "r²SCAN can give a metal moments that are too large, or that the real one lacks, and can choose the wrong order."], "caution": "Some of these results are doubtful; see the notes after them.", "structure": {"cell": {"a": 3.139, "c": 12.736}, "sites": [["V", "2g", 0, 0, 0.3288], ["V", "2h", "1/3", "2/3", 0.1757], ["Sn", "1a", 0, 0, 0], ["C", "2i", "2/3", "1/3", 0.2524], ["Sb", "1d", "1/3", "2/3", 0.5]], "relaxed_in": "r²SCAN", "starting_structure": "a calculated one from the Open Quantum Materials Database"}, "values": {"sites": {"V1": {"Vzz_1e21_V_per_m2": 0.23, "asymmetry": 0.0, "isotope": "51V", "quadrupole_coupling_size_MHz": 0.289, "highest_NQR_line_MHz": 0.062}, "V2": {"Vzz_1e21_V_per_m2": 0.64, "asymmetry": 0.0, "isotope": "51V", "quadrupole_coupling_size_MHz": 0.808, "highest_NQR_line_MHz": 0.173}, "Sn": {"Vzz_1e21_V_per_m2": -28.3, "asymmetry": 0.0}, "C": {"Vzz_1e21_V_per_m2": 0.19, "asymmetry": 0.0}, "Sb": {"Vzz_1e21_V_per_m2": -25.7, "asymmetry": 0.0, "Vzz_axis": "along c", "isotope": "121Sb", "quadrupole_coupling_size_MHz": 337, "highest_NQR_line_MHz": 101}}}, "ground_state": {"method": "r²SCAN", "program": "dft", "energy_above_hull_meV_per_atom": 90, "magnetic_order": "ferrimagnetic", "kind_of_order_is_decided_in_this_method": false}, "notes_on_the_results": {"notes": ["By Löwdin's projections, Sb's p orbital along the axis of Vzz holds 1.37 electrons, and the two across it 1.08 each on average. These counts move charge from anions to cations, so they compare only between sites with like neighbours, and to about 0.03 electron. In our tests such counts followed large changes of a gradient, but not always those of about 10%.", "At V1, V2, Sn and C, a coarser mesh of k-points may change the gradient by up to a quarter, or by 0.04 × 10²¹ V/m² where it is small."]}, "run_times": {"this_property": ["r²SCAN single point with electric field gradients, 2 runs (8 atoms, spin-polarised): 42 s (2,000 k-points) and 56 s (4,732 k-points) on 16 vCPUs (AMD EPYC).", "r²SCAN single point (8 atoms, 1,024 k-points, spin-polarised): 2.0 min on 4 vCPUs (AMD EPYC).", "Together these used 34 vCPU-minutes."]}}